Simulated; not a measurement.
{"material": "amorphous SiO₂/largely crystalline HfO₂ with an oxide layer of 50% Dy and 50% Gd", "family": "dipole layers between amorphous silica and largely crystalline hafnia", "design": {"dopant": "Dy", "codopant": "Gd", "share": 50}, "added_cations_1e14_per_cm2": {"Dy": 3.63, "Gd": 3.63}, "method": "Learned potentials made this structure. NEP89 quenched the two films, and PET-MAD relaxed them, and then, with every mass set to 25 u, melted the middle of the stack at 5000 K, held it at 3200 K for 4.5 ps, cooled it to 1400 K in 9 ps and then to 100 K, and relaxed it. r²SCAN in VASP at 420 eV (PAW, Γ point, dipole correction) then relaxed it for up to 12 steps, towards 0.12 eV/Å. Atoms tagged 0 stayed where the potentials put them, and those tagged 2 moved as one body. A threshold shift is the vacuum step of a blank, which is the same stack with a layer of HfO₂, less this stack's. The learned potential is poor for open 4f shells, so it melted Y in place of Dy, and only the DFT relaxation tells the two apart. There Dy is trivalent, with its 4f electrons held in the core, so their levels are left out of the gap. The learned potential is poor for open 4f shells, so it melted Y in place of Gd, and only the DFT relaxation tells the two apart. There Gd is trivalent, with its 4f electrons held in the core, so their levels are left out of the gap. Our DFT code has no PAW file of Eu, Gd or Yb with 4f in the core, so VASP calculated these cells. The undoped ones are our DFT code's.", "check_against_measurements": "This method missed its check: for six elements, differences between mean shifts were 0.32 V off, where 0.25 was allowed and predicting no change gives 0.44. That supports a large change's direction, and not its size. The other quantities are unchecked. Measured with Dy alone, in other stacks: about −0.25 V from a 1 nm cap, of which an unknown share reached the interface (Van Elshocht et al., Journal of Vacuum Science and Technology B 27, 209, 2009). Measured with Gd alone, in other stacks: about −0.35 V from a cap of unknown dose, though +0.11 V without the gate's silicon overlayer (Caraveo-Frescas et al., Applied Physics Letters, 2012).", "limits": "There is no silicon channel, gate metal or fixed charge, and the layer was put at the interface by hand. The potentials have no explicit long-range electrostatics. PET-MAD's energies favour large dipoles more than r²SCAN's do, so it probably exaggerates differences between layers. The slab's free faces can set its gap. The melt's height is fixed by an assumed volume for each oxide, which the added thickness mostly repeats.", "note": "This is one small glass. Its step scatters from glass to glass by 0.6 to 1.2 V, depending on the layer, so only the mean of many is a prediction. A state's shares are of its weight inside VASP's PAW spheres, and another division would give other shares.", "caution": "Some of these results are doubtful; see the notes after them.", "zero_of_the_shifts": "The blank only adds HfO₂ to HfO₂, which should shift nothing, yet its vacuum step lies 0.26 ± 0.05 V from that of the stack with no layer, for an unknown cause. So the zero of these shifts is unsure by about that much, and those from the blank were mostly more negative than the measured ones.", "threshold_shift_of_all_cells_V": {"mean": -0.397, "standard_error": 0.07, "cells": 128, "mean_from_the_stack_with_no_layer": -0.133}, "r2SCAN": {"vacuum_step_hafnia_less_silica_eV": -1.697, "slab_gap_eV": 4.052, "highest_filled_state_shares": {"Si": 0.01, "O": 0.95, "Hf": 0.01, "Dy": 0.04, "Gd": 0.0}, "lowest_empty_state_shares": {"Si": 0.0, "O": 0.14, "Hf": 0.86, "Dy": 0.0, "Gd": 0.0}, "threshold_shift_V": -0.278, "largest_force_left_eV_per_angstrom": 0.2, "dopants": {"Dy": {"effective_coordination_number": 5.14, "oxygen_bond_angstrom": 2.262, "share_of_its_oxygens_on_Si": 0.44, "share_of_its_oxygens_on_Hf": 0.56}, "Gd": {"effective_coordination_number": 5.28, "oxygen_bond_angstrom": 2.303, "share_of_its_oxygens_on_Si": 0.33, "share_of_its_oxygens_on_Hf": 0.67}}, "Si_O_Si_bridges": 42, "oxygens_on_one_Si": 12, "O_O_bonds": 0}, "structure_from_the_learned_potentials": {"cell_angstrom": [10.5, 10.5, 30.0], "elements": "Si Si O O O Si O Si Si O O Si O O Si O O O O O O Si O O Si Si Si Si O O O Si O O O O Si O Si O O O O O Si O O O Si O O Si O Si O O Si O O O Si O Si O O O O O Si O Si O O O O Hf O Hf O Hf O O Hf O Hf Hf O O Hf O O O Hf O Hf O Hf O O O Hf O Hf O Hf Hf O Hf O O O O O O O O O O O O Hf O O O O Hf Hf O O Hf O O O Hf Hf Hf O Hf O O Hf O O O Dy Dy O O Gd O O O O Dy O O O Gd O O O Gd Gd Dy", "tags": "01101100010001111011011010111101100111011111110010010011101000001100010021211111222212222112121221111122111221211121212122121212122221222111221111111111111111111111", "positions_angstrom": [[5.265, 9.789, 6.523], [7.574, 5.755, 9.577], [9.272, 1.746, 20.204], [4.364, 3.748, 6.928], [8.626, 5.18, 10.706], [2.156, 5.149, 12.239], [2.082, 4.79, 7.579], [4.171, 7.804, 8.536], [0.012, 1.104, 7.25], [3.283, 9.403, 12.155], [4.382, 6.175, 8.256], [0.307, 8.926, 6.258], [2.952, 1.602, 7.733], [8.842, 1.346, 16.062], [8.986, 9.198, 11.469], [0.109, 3.308, 15.318], [7.458, 6.592, 12.891], [5.263, 8.869, 7.901], [9.848, 2.93, 11.288], [7.802, 2.16, 12.839], [6.665, 4.502, 9.049], [3.729, 7.908, 11.688], [1.807, 2.934, 9.457], [0.81, 10.486, 6.362], [8.612, 1.869, 11.446], [8.231, 9.89, 6.495], [2.924, 0.863, 14.543], [6.677, 7.508, 11.849], [1.786, 4.695, 13.754], [2.246, 10.133, 15.307], [0.596, 0.721, 8.748], [10.128, 2.261, 16.468], [3.223, 4.016, 11.734], [3.448, 6.298, 5.887], [4.139, 8.991, 5.597], [7.336, 9.005, 11.712], [3.153, 0.483, 11.832], [7.635, 2.168, 10.151], [2.056, 1.378, 9.066], [2.78, 6.663, 12.123], [9.314, 8.398, 10.066], [0.838, 1.28, 16.948], [6.628, 6.809, 10.369], [5.024, 3.422, 13.598], [10.064, 4.409, 10.646], [2.282, 1.123, 13.057], [1.498, 8.148, 5.467], [10.365, 4.466, 9.055], [0.399, 4.786, 14.662], [6.758, 9.815, 5.837], [2.825, 8.132, 7.678], [6.379, 3.117, 9.81], [8.307, 6.558, 8.348], [2.994, 7.885, 6.07], [3.912, 8.008, 10.09], [2.636, 0.562, 10.31], [4.526, 3.134, 12.097], [8.932, 0.849, 6.887], [2.946, 2.192, 15.522], [9.318, 9.075, 5.569], [3.603, 5.219, 7.148], [0.397, 2.699, 7.14], [4.455, 2.186, 7.535], [5.073, 0.924, 6.698], [5.763, 3.652, 11.21], [0.816, 5.141, 11.346], [5.297, 2.321, 8.934], [10.45, 8.149, 7.677], [1.056, 3.74, 8.248], [5.16, 7.686, 12.387], [9.045, 8.014, 8.506], [8.076, 9.159, 7.928], [2.128, 5.737, 24.473], [9.384, 8.584, 16.667], [9.124, 5.737, 24.469], [10.472, 3.412, 19.532], [4.027, 5.383, 18.908], [2.524, 2.152, 17.869], [0.341, 6.829, 18.615], [7.498, 0.532, 20.31], [9.117, 2.928, 24.529], [2.122, 0.487, 24.479], [0.375, 1.779, 24.107], [0.379, 0.525, 22.523], [5.115, 3.61, 19.314], [9.13, 9.616, 23.009], [9.128, 0.488, 24.481], [0.374, 3.252, 22.721], [3.876, 7.027, 24.105], [7.868, 9.943, 18.626], [5.943, 7.223, 20.424], [5.625, 8.177, 24.532], [7.496, 5.88, 20.223], [5.621, 0.487, 24.465], [7.557, 9.602, 16.563], [7.383, 0.52, 22.523], [2.126, 4.365, 23.002], [6.007, 8.368, 16.757], [3.696, 2.294, 19.897], [9.473, 3.136, 17.733], [4.46, 3.657, 15.544], [5.639, 10.135, 20.793], [9.121, 4.362, 23.003], [7.362, 5.773, 22.523], [0.674, 6.414, 20.55], [3.845, 0.369, 20.263], [2.161, 10.028, 20.919], [5.619, 4.367, 23.006], [2.128, 2.929, 24.53], [7.784, 6.917, 18.477], [2.126, 8.179, 24.531], [9.625, 5.155, 13.737], [0.293, 9.575, 18.893], [7.66, 6.068, 15.407], [7.38, 8.498, 22.72], [9.14, 4.516, 20.692], [5.621, 5.735, 24.484], [9.079, 9.721, 20.891], [3.864, 0.518, 22.518], [4.463, 2.937, 17.462], [5.626, 9.608, 23.002], [5.618, 2.927, 24.53], [7.67, 9.376, 14.581], [3.877, 8.494, 22.712], [1.255, 1.83, 19.54], [3.871, 1.778, 24.099], [0.297, 0.317, 20.41], [3.873, 3.241, 22.704], [5.611, 4.672, 20.948], [7.375, 7.026, 24.107], [0.379, 8.498, 22.71], [0.38, 5.774, 22.518], [7.368, 3.247, 22.71], [9.204, 8.241, 18.954], [0.378, 7.031, 24.101], [2.127, 9.615, 23.004], [3.88, 5.77, 22.521], [4.204, 6.43, 20.571], [6.465, 1.966, 19.348], [1.436, 4.572, 20.568], [7.371, 1.781, 24.101], [9.131, 8.177, 24.533], [2.422, 7.3, 20.574], [9.166, 7.128, 20.642], [9.066, 7.428, 14.412], [6.303, 6.144, 16.963], [2.699, 8.107, 17.05], [4.113, 5.462, 16.077], [2.173, 6.021, 17.33], [3.434, 0.2, 18.249], [6.466, 3.708, 15.712], [1.556, 3.866, 17.95], [4.467, 0.324, 14.42], [7.512, 4.57, 13.802], [0.642, 6.015, 15.681], [9.131, 0.334, 11.352], [6.316, 0.666, 16.264], [6.596, 0.589, 13.948], [4.47, 1.496, 11.843], [9.785, 8.553, 12.682], [6.797, 4.536, 18.555], [7.295, 2.471, 17.303], [4.221, 9.563, 16.485], [0.949, 9.398, 16.86]]}, "structure_after_r2SCAN": {"cell_angstrom": [10.5, 10.5, 30.0], "elements": "Si Si O O O Si O Si Si O O Si O O Si O O O O O O Si O O Si Si Si Si O O O Si O O O O Si O Si O O O O O Si O O O Si O O Si O Si O O Si O O O Si O Si O O O O O Si O Si O O O O Hf O Hf O Hf O O Hf O Hf Hf O O Hf O O O Hf O Hf O Hf O O O Hf O Hf O Hf Hf O Hf O O O O O O O O O O O O Hf O O O O Hf Hf O O Hf O O O Hf Hf Hf O Hf O O Hf O O O Dy Dy O O Gd O O O O Dy O O O Gd O O O Gd Gd Dy", "tags": "01101100010001111011011010111101100111011111110010010011101000001100010021211111222212222112121221111122111221211121212122121212122221222111221111111111111111111111", "positions_angstrom": [[5.265, 9.789, 6.523], [7.562, 5.755, 9.569], [9.245, 1.54, 20.201], [4.364, 3.748, 6.928], [8.603, 5.171, 10.697], [2.091, 5.256, 12.217], [2.082, 4.79, 7.579], [4.171, 7.804, 8.536], [0.012, 1.104, 7.25], [3.406, 9.48, 12.168], [4.382, 6.175, 8.256], [0.307, 8.926, 6.258], [2.952, 1.602, 7.733], [8.804, 1.45, 15.839], [8.93, 9.156, 11.503], [0.205, 3.328, 15.379], [7.397, 6.505, 12.9], [5.263, 8.869, 7.901], [9.834, 2.903, 11.254], [7.826, 2.197, 12.885], [6.665, 4.502, 9.049], [3.708, 7.95, 11.685], [1.811, 2.935, 9.455], [0.81, 10.486, 6.362], [8.587, 1.856, 11.475], [8.231, 9.89, 6.495], [2.965, 0.865, 14.601], [6.63, 7.442, 11.857], [1.713, 4.767, 13.72], [2.312, 10.082, 15.31], [0.596, 0.721, 8.748], [10.118, 2.231, 16.404], [3.2, 4.188, 11.675], [3.448, 6.298, 5.887], [4.139, 8.991, 5.597], [7.294, 8.926, 11.731], [3.173, 0.552, 11.84], [7.586, 2.157, 10.204], [2.056, 1.378, 9.066], [2.639, 6.801, 12.128], [9.3, 8.402, 10.079], [0.764, 1.181, 16.918], [6.598, 6.789, 10.358], [4.909, 3.635, 13.593], [10.033, 4.399, 10.639], [2.316, 1.112, 13.12], [1.498, 8.148, 5.467], [10.365, 4.466, 9.055], [0.346, 4.78, 14.644], [6.758, 9.815, 5.837], [2.825, 8.132, 7.678], [6.359, 3.13, 9.828], [8.307, 6.558, 8.348], [2.994, 7.885, 6.07], [3.898, 8.03, 10.087], [2.616, 0.573, 10.33], [4.473, 3.28, 12.086], [8.932, 0.849, 6.887], [2.829, 2.168, 15.613], [9.318, 9.075, 5.569], [3.603, 5.219, 7.148], [0.397, 2.699, 7.14], [4.455, 2.186, 7.535], [5.073, 0.924, 6.698], [5.76, 3.718, 11.223], [0.743, 5.186, 11.345], [5.297, 2.321, 8.934], [10.45, 8.149, 7.677], [1.056, 3.74, 8.248], [5.105, 7.567, 12.386], [9.045, 8.014, 8.506], [8.076, 9.159, 7.928], [2.102, 5.567, 24.511], [9.313, 8.379, 16.769], [9.098, 5.567, 24.508], [10.458, 3.206, 19.572], [4.079, 5.219, 18.92], [2.482, 2.023, 17.905], [0.293, 6.587, 18.684], [7.469, 0.308, 20.38], [9.091, 2.758, 24.567], [2.097, 0.316, 24.517], [0.349, 1.608, 24.145], [0.353, 0.355, 22.562], [5.083, 3.412, 19.377], [9.105, 9.446, 23.048], [9.103, 0.318, 24.519], [0.348, 3.081, 22.759], [3.85, 6.857, 24.144], [7.85, 9.708, 18.728], [5.923, 7.027, 20.488], [5.6, 8.007, 24.571], [7.477, 5.723, 20.256], [5.596, 0.316, 24.504], [7.366, 9.092, 16.803], [7.358, 0.35, 22.561], [2.101, 4.194, 23.04], [5.726, 8.02, 16.915], [3.649, 2.166, 19.994], [9.482, 2.975, 17.759], [4.476, 3.41, 15.562], [5.596, 9.952, 20.854], [9.096, 4.192, 23.042], [7.336, 5.603, 22.561], [0.651, 6.163, 20.602], [3.819, 0.243, 20.34], [2.14, 9.867, 20.959], [5.593, 4.196, 23.044], [2.102, 2.759, 24.568], [7.719, 6.816, 18.501], [2.1, 8.009, 24.569], [9.513, 5.058, 13.779], [0.261, 9.42, 18.869], [7.464, 5.897, 15.448], [7.355, 8.327, 22.759], [9.144, 4.341, 20.727], [5.595, 5.565, 24.522], [9.09, 9.536, 20.952], [3.838, 0.348, 22.556], [4.457, 2.748, 17.533], [5.601, 9.438, 23.04], [5.593, 2.757, 24.568], [7.592, 9.194, 14.822], [3.851, 8.323, 22.751], [1.223, 1.63, 19.549], [3.845, 1.607, 24.137], [0.281, 0.118, 20.427], [3.847, 3.071, 22.743], [5.565, 4.495, 20.999], [7.349, 6.856, 24.145], [0.353, 8.327, 22.749], [0.355, 5.604, 22.556], [7.343, 3.077, 22.749], [9.245, 8.025, 19.0], [0.353, 6.86, 24.139], [2.102, 9.445, 23.042], [3.854, 5.6, 22.56], [4.192, 6.22, 20.606], [6.408, 1.773, 19.514], [1.429, 4.339, 20.665], [7.346, 1.61, 24.14], [9.105, 8.007, 24.571], [2.388, 7.053, 20.604], [9.141, 6.922, 20.681], [8.931, 7.301, 14.429], [6.157, 5.889, 17.066], [2.52, 8.041, 17.07], [4.108, 5.189, 16.139], [2.105, 5.905, 17.31], [3.387, 0.101, 18.341], [6.48, 3.232, 15.65], [1.521, 3.715, 18.062], [4.583, 0.59, 14.609], [7.394, 4.462, 13.788], [0.537, 6.016, 15.674], [9.071, 0.303, 11.423], [6.399, 0.322, 16.608], [6.917, 0.707, 14.402], [4.385, 1.661, 11.824], [9.688, 8.501, 12.748], [6.805, 4.338, 18.634], [7.328, 2.261, 17.467], [4.139, 9.467, 16.579], [0.822, 9.334, 16.78]]}, "notes_on_the_results": {"known_limit": "Where our DFT code holds a lanthanide's 4f shell in the core, it uses pslibrary's PAW files with an added f projector. That projector was set by agreement with VASP, so a repeat in VASP isn't wholly independent. "}, "run_times": ["melt and quench of 2 cells with the learned potential PET-MAD, 64 runs (164 atoms): 2,118 to 5,476 s each on 4 vCPUs (AMD EPYC, Intel Xeon).", "r²SCAN relaxation in VASP, 128 runs (164 atoms): 1,031 to 5,583 s each on 16 vCPUs (AMD EPYC, Intel Xeon).", "HSE06 single point in VASP, 4 runs (164 atoms): 1,487 to 2,239 s each on 16 vCPUs (AMD EPYC)."]}